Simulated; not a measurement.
{"formula": "I", "space_group": "Cmce", "property": "an insulator's quasiparticle gap, as photoemission measures it", "method": {"name": "G₀W₀, starting from the crystal as relaxed in r²SCAN+rVV10", "program": "dft", "settings": {"start": "r²SCAN"}, "as_run": ["G₀W₀ from r²SCAN, by the DFT code, on the structure that r²SCAN+rVV10 relaxed in the DFT code, with the screening's full dependence on frequency and without spin–orbit coupling or phonons."], "by_quantity": ["band gap, least direct gap: G₀W₀ from r²SCAN"], "in_general": "One step of many-body perturbation theory corrects a starting functional's band edges for screened exchange and correlation. Excitons, phonons and spin–orbit coupling, which usually lower absorption edges, are left out. Started from r²SCAN it averaged 0.1 eV above 24 simple solids' measured gaps, and started from HSE06 0.3, scattering by 0.2. From r²SCAN, shallow filled d levels left gaps too narrow, by 1.4 eV in CuCl and 0.5 in ZnO, probably partly because our basis is incomplete. The DFT code calculates the quasiparticle levels. Our own scripts extrapolate them in plane waves and k-points, interpolate the corrections onto the crystal's denser bands, and for heavy atoms may estimate spin–orbit coupling from its effect in r²SCAN."}, "notes": ["G₀W₀ from r²SCAN, by the DFT code, on the structure that r²SCAN+rVV10 relaxed in the DFT code, with the screening's full dependence on frequency and without spin–orbit coupling or phonons."], "caution": "Some of these results are doubtful; see the notes after them.", "values": {"band_gap_by_G₀W₀_from_r²SCAN_in_eV": 1.93, "least_direct_gap_by_G₀W₀_from_r²SCAN_in_eV": 2.19, "excess_of_the_least_direct_gap_over_the_band_gap_by_G₀W₀_from_r²SCAN_in_eV": 0.26}, "structure": {"cell": {"a": 7.337, "b": 4.545, "c": 9.757}, "sites": [["I", "8f", 0, 0.1622, 0.1207]], "relaxed_in": "r²SCAN+rVV10", "starting_structure": "a measured one from the Crystallography Open Database"}, "notes_on_the_results": {"notes": ["Band gap by G₀W₀: 1.93 eV, indirect, from a point near k = (0.35, 0.48, 0.47) to a point near k = (1, 0.11, 0). The least direct gap is 2.19 eV, at a point near k = (0, 0.11, 0). In r²SCAN+rVV10 the valence-band top lies elsewhere, at Γ. G₀W₀ puts the band there 0.16 eV below its own top. Here k is in the reciprocal axes of the conventional cell.", "In r²SCAN without rVV10, G₀W₀'s two edge states lie 1.16 eV apart. With bare exact exchange in place of r²SCAN's exchange and correlation they would lie 5.8 eV apart, so screening takes back 3.8 eV. The quasiparticles' weights Z are 0.73 at the top and 0.73 at the bottom.", "Convergence: 108 k-points, with the screening and the empty bands cut off at 100 eV, give an unconverged 1.89 eV. Extrapolating the mesh, from 72 and 108 points, changes that by +0.05 eV. Extrapolating the basis, by runs with harder PAW files and cutoffs of up to 260 eV on a coarser mesh, and by a remainder that is fitted to higher cutoffs in small cells, changes it by −0.01 eV. An edge lies between the mesh's points, where the correction is interpolated. The numerical error is about ±0.12 eV, mostly from interpolating between the mesh's k-points.", "Spin–orbit coupling narrows r²SCAN's gap by 0.21 eV. Its effect varies with k, and applied point by point it would leave G₀W₀ with about 1.76 eV."], "on_the_method": {"caveats": ["An edge lies between the mesh's points, where the correction is interpolated. The numerical error is about ±0.12 eV, mostly from interpolating between the mesh's k-points."], "uncertainty_of_the_calculation": {"band gap": "0.12 eV"}}}, "run_times": {"this_calculation": ["G₀W₀@r²SCAN quasiparticle energies with their ground state, 2 runs (4 atoms, 403 bands, 100 eV screening cutoff): 8.2 min (72 k-points) and 9.0 min (108 k-points) on 16 vCPUs (AMD EPYC).", "G₀W₀@r²SCAN quasiparticle energies with their ground state, 4 runs (4 atoms, 4 k-points): from 16 s (403 bands, 100 eV screening cutoff) to 7.1 min (1,583 bands, 260 eV screening cutoff) on 4 vCPUs (Intel Xeon), summing to 9.3 min.", "r²SCAN+rVV10 single point with band energies, 2 runs (4 atoms, 60 k-points): 6 s (bands at 2 k-points) and 7 s (bands at 33 k-points) on 4 vCPUs (AMD EPYC).", "r²SCAN single point, 2 runs (4 atoms): 3 s (60 k-points) and 11 s (252 k-points) on 4 vCPUs.", "r²SCAN single point with band energies, 7 runs (4 atoms, 60 k-points): from 4 s (bands at 14 k-points) to 10 s (bands at 77 k-points) on 4 vCPUs (Intel Xeon), summing to 42 s.", "r²SCAN+SOC single point with band energies (4 atoms, 60 k-points, with a search for the band edges over many further k-points): 91 s on 16 vCPUs (AMD EPYC).", "Together these used 5.7 vCPU-hours."]}}